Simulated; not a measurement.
{"molecule": "MoBr", "what": "The cross section and rate for the ionisation of molybdenum monobromide by electrons, with its polarisability, in the gas", "formula": "BrMo", "about": "Each species is calculated as one molecule in vacuum, in its lowest form found. Molecules are chosen to fill series, and some have never been made.", "series": ["The ions of MBr, in the gas", "The ions of MoX, in the gas", "The ions of MoOₙBr, in the gas", "The ions of Mo(NtBu)ₙBr, in the gas", "The ions of MoCpₙBr, in the gas", "The ions of MoClₙBr, in the gas", "The ions of MoBrₙ, in the gas", "The ions of MoBr(CO)ₙ, in the gas"], "method": {"structure": "The lowest form found of the neutral, a sextet, from starts that the learned potential OrbMol-v2 proposed. It was relaxed in ωB97X-D3(BJ), in PySCF.", "cross_section": "The binary-encounter-Bethe (BEB) model of Kim and Rudd (Phys. Rev. A 50, 3954), a formula with no fitted constant, on the binding and kinetic energies of Hartree–Fock orbitals from PySCF 2.15.1. Those are in def2-TZVP. The level with the largest share (97%) of the orbital that ωB97X-D3(BJ)'s ion lacks is moved to ωB97M-V's vertical ionisation energy, as is any that lies above that, and the others keep Hartree–Fock's energies, which are often too deep. The rates depend strongly on those levels, so they're rougher than the peak. It's the total over all the ions that a collision gives, but leaves out excitation followed by autoionisation. Orbitals of like energies are listed together. Atoms beyond Ne have that basis uncontracted, and SBKJC core potentials, after Huo and Kim (Chem. Phys. Lett. 319, 576). Ionisation from those cores is left out.", "on_G₀W₀'s_levels": "The same sum, on ωB97X-D3(BJ)'s orbitals in that basis, with their binding energies from PySCF's G₀W₀ (density-fitted, by analytic continuation), and with no level moved. Each estimates a band of the photoelectron spectrum, without spin–orbit coupling, though beyond about 20 eV a real band often breaks up into satellites. Levels that DFT puts deeper than 40 eV only keep DFT's energies, and are marked so. A level's make-up is Löwdin's, in the free atoms' orbitals. Each spin has levels of its own, which only roughly stand for the ion's multiplets.", "dipole_and_polarisability": "ωB97M-V without its VV10 term, in PySCF, with all electrons in x2c-TZVPPall and diffuse functions. The polarisability is the electronic part alone, from the dipole in small static fields."}, "checks_against_measurements": ["On 1 measured peak cross section of a transition metal's compound, BEB on Hartree–Fock's levels is off by 0.30 Å² (2.0%), but that is too few to judge. BEB on G₀W₀'s levels is off by 9.7%.", "The rates, and the cross sections away from the peak, aren't checked.", "On 23 measured first photoelectron bands of transition metals' compounds (mostly closed shells), G₀W₀ is off by a mean of 0.25 eV (2.6%) and at most 0.7 eV, which passes the limit of 5% that was set beforehand. Their deeper levels aren't checked.", "On 16 measured polarisabilities (of hydrides, halides, three metallocenes and OsO4), ωB97M-V is off by a mean of 0.31 Å³ (3.6%), which passes the limit of 6% that was set beforehand, as do its trends. It had no case like this one, so this counts as unchecked."], "vertical_ionisation_energy_eV": {"ωB97M-V": 7.99, "PBE0-D3(BJ)": 8.12, "r²SCAN-D4": 8.26, "B2GP-PLYP-D3(BJ)": 8.01, "CCSD(T)": 8.12}, "Hartree–Fock_orbitals_[binding_eV,kinetic_eV,electrons]": [[8.6, 28.2, 1, "moved to the ionisation energy"], [9.1, 32.7, 2], [10.2, 17.2, 2], [10.6, 51.7, 2], [11.3, 20.2, 1], [11.7, 27.2, 1], [11.8, 36.9, 2], [26.2, 13.9, 2], [45.1, 50.7, 3], [53.0, 49.1, 3], [77.2, 33.0, 1], [83.2, 32.1, 1]], "BEB_cross_section_Å²": {"8 eV": 0.0017, "10 eV": 0.393, "12 eV": 1.46, "15 eV": 3.5, "20 eV": 6.01, "30 eV": 8.66, "50 eV": 10.2, "70 eV": 10.3, "100 eV": 9.61, "200 eV": 7.3, "500 eV": 4.17, "1000 eV": 2.5}, "its_peak": {"eV": 60, "Å²": 10.3}, "BEB_rate_coefficient_for_Maxwellian_electrons_m³_per_s": {"kT = 2 eV": {"value": 7.2e-16, "with_the_methods'_highest_and_lowest_ionisation_energies": [6.8e-16, 7.2e-16]}, "kT = 3 eV": {"value": 4.6e-15, "with_the_methods'_highest_and_lowest_ionisation_energies": [4.4e-15, 4.6e-15]}, "kT = 5 eV": {"value": 2.3e-14, "with_the_methods'_highest_and_lowest_ionisation_energies": [2.3e-14, 2.3e-14]}, "kT = 10 eV": {"value": 9.6e-14, "with_the_methods'_highest_and_lowest_ionisation_energies": [9.4e-14, 9.6e-14]}}, "on_G₀W₀'s_levels": {"G₀W₀_levels_[binding_eV,kinetic_eV,electrons,make-up]": [[8.2, 30.4, 1, "47% Mo 4d, 42% Mo 5s"], [8.2, 42.6, 2, "61% Mo 4d, 36% Br 4p"], [9.0, 51.2, 2, "99% Mo 4d"], [9.9, 17.6, 2, "94% Br 4p"], [10.6, 26.3, 2, "63% Br 4p, 37% Mo 4d"], [10.8, 21.0, 1, "85% Br 4p"], [11.2, 25.3, 1, "73% Br 4p, 22% Mo 4d"], [22.5, 14.2, 2, "93% Br 4s"], [42.3, 50.4, 3, "100% Mo 4p", "DFT's"], [45.9, 49.7, 3, "100% Mo 4p", "DFT's"], [69.7, 33.1, 1, "100% Mo 4s", "DFT's"], [72.7, 32.8, 1, "100% Mo 4s", "DFT's"]], "BEB_cross_section_Å²": {"10 eV": 0.653, "12 eV": 2.15, "15 eV": 4.43, "20 eV": 7.13, "30 eV": 10.0, "50 eV": 11.6, "70 eV": 11.6, "100 eV": 10.8, "200 eV": 8.14, "500 eV": 4.62, "1000 eV": 2.76}, "its_peak": {"eV": 58, "Å²": 11.7}, "BEB_rate_coefficient_for_Maxwellian_electrons_m³_per_s": {"kT = 2 eV": 1e-15, "kT = 3 eV": 6e-15, "kT = 5 eV": 2.9e-14, "kT = 10 eV": 1.1e-13}, "agreement": "Its first level, at 8.22 eV, is 2% above ωB97M-V's vertical ionisation energy without its spin–orbit shift. Its peak is 13% above that on Hartree–Fock's levels, and its rate at kT = 3 eV is 31% above theirs."}, "in_ωB97M-V": {"dipole_moment_D": 5.04, "mean_polarisability_Å³": 11.2}, "atoms_in_ωB97X-D3(BJ)_Å": "Mo 0.000 0.000 0.000; Br -2.399 -0.002 -0.408", "notes_on_the_results": {"doubts": ["The spin–orbit shift, which is only rough for a transition metal's ions, is 0.11 eV for the vertical ionisation energy."]}, "run_times": ["ωB97X-D3(BJ) relaxations of a neutral species, with its vibrations, and its single points in four functionals and with spin–orbit coupling, and its ions at that structure, its Hartree–Fock orbitals and its dipole in small fields, in PySCF (2 atoms): 272 s on 4 vCPUs (AMD EPYC).", "ωB97X-D3(BJ) single points of a neutral and its cation, with the neutral's Hartree–Fock orbitals and G0W0 levels, in PySCF (2 atoms): 30 s on 4 vCPUs (Intel Xeon)."]}